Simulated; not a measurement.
{"formula": "FeGeSbO6", "space_group": "P-31c", "property": "refractive index and optical absorption", "method": {"name": "r²SCAN+U by independent particles, moved to HSE06's gap, without excitons, local fields, phonons or spin–orbit coupling", "program": "dft", "known_error": "We have no test on magnets, and in our tests on 54 other crystals with direct gaps over 1.2 eV, it missed the refractive index measured below the gap by 3% on average."}, "notes": ["In a magnet one shift for all transitions is crude, and those within an ion's own shell, which colour many such crystals, are missing. If p, d or f levels of Sb form a band edge, spin–orbit coupling mixes them, which can brighten a weak or forbidden transition, though not one that parity forbids, and can shrink the spread between polarisations.", "The onsets share the error of HSE06's gap. In our tests on 44 magnetic insulators of 3d metals, HSE06 missed the measured gap, mostly an edge of absorption, by 0.7 eV on average, and was usually too wide.", "The remaining notes are on the crystal's structure and ground state.", "In our tests on oxides, the gap in r²SCAN with a U missed measured ones by 0.5 eV on average, and was about as often too wide as too narrow.", "r²SCAN+U can choose the wrong magnetic order, or give one to a crystal that really has none."], "caution": "The crystal's structure or ground state is in some doubt; see the notes after the results.", "values": {"refractive_index_at_long_wavelengths": 2.06, "electronic_permittivity": 4.24, "refractive_index_at_589_nm": 2.13, "refractive_index_at_589_nm_by_polarisation": {"across c": 2.14, "along c": 2.12}, "birefringence_at_long_wavelengths": 0.034, "birefringence_at_589_nm": 0.02, "abbe_number": 19, "onset_of_direct_absorption_at_1_per_μm_eV": 3.6, "onset_above_band_gap_eV": 0.08, "onset_of_direct_absorption_at_10_per_μm_eV": 3.72, "direct_absorption_at_589_nm_per_μm": 0, "efficiency_of_an_ideal_solar_cell_0.5_μm_thick_by_direct_absorption_percent": 1.0}, "structure": {"cell": {"a": 4.989, "c": 8.764}, "sites": [["Fe", "2b", 0, 0, 0], ["Ge", "2c", "1/3", "2/3", 0.25], ["Sb", "2d", "2/3", "1/3", 0.25], ["O", "12i", 0.013, 0.3519, 0.1309]], "relaxed_in": "r²SCAN+U (U = 2.5 eV on Fe)", "starting_structure": "a calculated one from the Alexandria database"}, "ground_state": {"method": "r²SCAN+U", "program": "dft", "energy_above_hull_meV_per_atom": 72, "magnetic_order": "antiferromagnetic"}, "notes_on_the_results": {"notes": ["Every transition is moved up by 1.09 eV, which makes the least direct gap 3.52 eV, as in HSE06. That is also its band gap.", "The transition across r²SCAN+U's least direct gap, at L, is weak: its Kane energy 2|p|²/m is 0.02 eV, as a mean over polarisations (0.03 across c and 0.00 along c). No transition at that point up to 3.0 eV higher has a mean Kane energy of 1 eV.", "Some polarisation reaches 1 per μm at 3.57 eV, and at 3.66 eV all of them do, a spread of 0.09 eV. By axis, it is first reached at 3.57 eV across c and 3.66 eV along c.", "Up to 11 eV, the mean ε₂, smoothed by 0.1 eV, has 5 peaks, of which the lowest in energy and the most prominent are 2.9 at 3.9 eV, 4.2 at 5.3 eV, 2.8 at 6.3 eV and 3.0 at 6.9 eV.", "The remaining notes are on the crystal's structure and ground state.", "Another structure of this formula, one built by analogy with a form of CrGeSbO₆, in space group P4_2nm, lies 63 meV per atom below the crystal."]}, "run_times": {"this_property": ["HSE06 single point with band energies (18 atoms, 48 k-points, bands at 4 k-points, spin-polarised): 55 s on 16 vCPUs (Intel Xeon).", "r²SCAN+U single point with independent-particle optics (18 atoms, 320 k-points, 137 bands, k·p interpolation between the k-points, spin-polarised): 46 s on 16 vCPUs (AMD EPYC).", "r²SCAN+U single point with independent-particle optics (18 atoms, 320 k-points, 1 k-point for the optics, 35 empty bands, spin-polarised): 25 s on 16 vCPUs (AMD EPYC).", "Together these used 34 vCPU-minutes."]}}